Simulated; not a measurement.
{"formula": "Mn2GeC", "space_group": "P6_3/mmc", "property": "surface energy and work function", "of": {"face": "(0 0 0 1)", "terminations": ["Mn, with C at 1.03 Å beneath it as cut", "Ge, with Mn at 1.93 Å beneath it as cut"]}, "method": {"name": "r²SCAN on a slab", "program": "dft", "known_error": "In our r²SCAN tests on four faces of Fe and Ni, work functions were 0.25 to 1.0 eV too low, and Fe's mean surface energy matched measurement; other magnets' are untested."}, "notes": ["The slab was started in the crystal's magnetic order, and no other was tried at the face.", "The surface stress is rough: in our test on one face of a metal, it went from 0.8 to 1.9 N/m with the mesh and the thickness.", "The moments are sizes, for each element's outermost atoms, however deep those lie. Each is within a sphere whose radius is about 0.4 of its atom's shortest bond, so a change in that bond at the face changes the value by that alone.", "The cut breaks 39.6 Mn–Ge (2.58 Å) bonds per nm², for the two new faces together.", "The slab's two sides differ, so its energy and stress are their means, and any pair of numbers is in the order of the terminations.", "The slab is bare and stoichiometric. A learned potential (PET-OMat) chose its cut and starting positions, from which r²SCAN relaxed it, with its middle held. A reconstruction may have been missed, and no other thickness was tried.", "The remaining notes are on the crystal's structure and ground state.", "r²SCAN can give a metal moments that are too large, or that the real one lacks, and can choose the wrong order."], "values": {"mean_surface_energy_J_per_m2": 1.75, "work_function_eV": [4.2, 5.23], "mean_tensile_surface_stress_averaged_over_directions_N_per_m": 0.1, "outer_atoms_move_out_from_slab_middle_A": [{"Mn": -0.03}, {"Ge": 0.21}], "moment_within_spheres_of_topmost_atoms_μB": [{"Mn": 2.66}, {"Mn": 2.4}], "their_moment_within_spheres_in_the_crystal_μB": [{"Mn": 2.1}, {"Mn": 2.1}]}, "structure": {"cell": {"a": 2.958, "c": 11.844}, "sites": [["Mn", "4f", "1/3", "2/3", 0.5872], ["Ge", "2c", "1/3", "2/3", 0.25], ["C", "2a", 0, 0, 0]], "relaxed_in": "r²SCAN", "starting_structure": "a calculated one, made by putting other elements into a structure from the Materials Project or the Crystallography Open Database and relaxing it with the learned potential PET-OMat", "slab": {"atoms": 8, "thickness_A": 11.8, "surface_cell": {"a": 2.96, "b": 2.96, "gamma": 120.0}}}, "ground_state": {"method": "r²SCAN", "program": "dft", "energy_above_hull_meV_per_atom": 69, "magnetic_order": "antiferromagnetic"}, "notes_on_the_results": {"notes": ["Another cut of this face gives 1.87 J/m²."]}, "run_times": {"this_property": ["The learned potential PET-OMat, first guess at the structure, which DFT may not use (8 atoms): 6 s on 4 vCPUs (AMD EPYC).", "The learned potential PET-OMat, screening and relaxations of candidate slabs, 3 runs (at most 96 atoms): from 17 s (1 face) to 3.4 min (13 faces) on 16 vCPUs (AMD EPYC), summing to 5.1 min.", "r²SCAN relaxation in a fixed cell, 4 runs (spin-polarised, cell with vacuum): from 21 s (8 atoms, 169 k-points, 4 steps) to 2.7 min (32 atoms, 52 k-points, 6 steps) on 16 vCPUs, summing to 6.3 min.", "r²SCAN single point, 7 runs (spin-polarised): from 37 s (8 atoms, 2,166 k-points) to 6.3 min (40 atoms, 95 k-points, cell with vacuum) on 16 vCPUs (Intel Xeon), summing to 19 min.", "r²SCAN single point (8 atoms, 361 k-points, spin-polarised, cell with vacuum): 31 s on 4 vCPUs (Intel Xeon).", "Together these used 8.1 vCPU-hours.", "These runs were for 4 cuts of its faces together."]}}